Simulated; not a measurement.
{"formula": "MgZnV2O6", "space_group": "Cm", "property": "electric field gradients and quadrupole couplings", "method": {"name": "r²SCAN+U (U = 1 eV on V)", "program": "dft", "known_error": "In our tests on 74 crystals, none a known magnet or with a U, 83 quadrupole couplings lay typically 10% from the measured ones, but small ones can be far off, and in four salts with nearly degenerate d orbitals Fe's Mössbauer splittings were mostly 1.6 to 3 times too large."}, "notes": ["The gradients are for atoms at rest. Vzz is the tensor's principal value of largest size. A coupling is the size of eQVzz/h, for the isotope's tabulated quadrupole moment Q (Stone, IAEA, INDC(NDS)-0833, 2021). A site's number counts its element's sites in the structure's order.", "The gradients are those of the magnetic state, whose order, uneven filling of the orbitals or slight distortion can give a site a gradient or an asymmetry that the structure's symmetry forbids. Where it makes a site's atoms differ, the largest is given. An NQR line leaves out the hyperfine field of that order, which would split it.", "The remaining notes are on the crystal's structure and ground state.", "r²SCAN+U can choose the wrong magnetic order, or give one to a crystal that really has none.", "A U can give moments to a compound with one d electron that really has none, as it does the metal SrVO₃, and VO₂, whose ions really pair."], "caution": "Some of these results are doubtful; see the notes after them.", "structure": {"cell": {"a": 10.297, "b": 3.754, "c": 6.925, "beta": 78.47}, "sites": [["Mg", "2a", 0, 0, 0], ["Zn", "2a", 0.2764, 0, 0.2354], ["V", "2a", 0.347, 0, 0.7743], ["V", "2a", 0.9417, 0, 0.4388], ["O", "2a", 0.0836, 0, 0.2645], ["O", "2a", 0.1847, 0, 0.8449], ["O", "2a", 0.4297, 0, 0.9944], ["O", "2a", 0.4027, 0, 0.4931], ["O", "2a", 0.8164, 0, 0.2846], ["O", "2a", 0.9097, 0, 0.7279]], "relaxed_in": "r²SCAN+U (U = 1 eV on V)", "starting_structure": "a calculated one from the Materials Project"}, "values": {"sites": {"Mg": {"Vzz_1e21_V_per_m2": -1.81, "asymmetry": 0.82, "isotope": "25Mg", "quadrupole_coupling_size_MHz": 8.71, "highest_NQR_line_MHz": 2.37}, "Zn": {"Vzz_1e21_V_per_m2": 9.52, "asymmetry": 0.53, "isotope": "67Zn", "quadrupole_coupling_size_MHz": 28.1, "highest_NQR_line_MHz": 8.03}, "V1": {"Vzz_1e21_V_per_m2": 7.87, "asymmetry": 0.87, "Vzz_axis": "towards a neighbouring O", "isotope": "51V", "quadrupole_coupling_size_MHz": 9.89, "highest_NQR_line_MHz": 1.95}, "V2": {"Vzz_1e21_V_per_m2": 8.78, "asymmetry": 0.05, "Vzz_axis": "at 20° to its shortest bond (to O)", "isotope": "51V", "quadrupole_coupling_size_MHz": 11.0, "highest_NQR_line_MHz": 2.36}, "O1": {"Vzz_1e21_V_per_m2": 2.62, "asymmetry": 0.33, "isotope": "17O", "quadrupole_coupling_size_MHz": 1.62, "highest_NQR_line_MHz": 0.477}, "O2": {"Vzz_1e21_V_per_m2": -1.14, "asymmetry": 0.01, "isotope": "17O", "quadrupole_coupling_size_MHz": 0.706, "highest_NQR_line_MHz": 0.212}, "O3": {"Vzz_1e21_V_per_m2": -3.95, "asymmetry": 0.18, "isotope": "17O", "quadrupole_coupling_size_MHz": 2.44, "highest_NQR_line_MHz": 0.729}, "O4": {"Vzz_1e21_V_per_m2": -3.24, "asymmetry": 0.64, "isotope": "17O", "quadrupole_coupling_size_MHz": 2.0, "highest_NQR_line_MHz": 0.563}, "O5": {"Vzz_1e21_V_per_m2": -3.0, "asymmetry": 0.35, "isotope": "17O", "quadrupole_coupling_size_MHz": 1.86, "highest_NQR_line_MHz": 0.544}, "O6": {"Vzz_1e21_V_per_m2": -2.47, "asymmetry": 0.77, "isotope": "17O", "quadrupole_coupling_size_MHz": 1.53, "highest_NQR_line_MHz": 0.42}}}, "ground_state": {"method": "r²SCAN+U", "program": "dft", "energy_above_hull_meV_per_atom": 59, "magnetic_order": "ferromagnetic", "kind_of_order_is_decided_in_this_method": false}, "notes_on_the_results": {"notes": ["By Löwdin's projections, V1's d orbitals hold 3.28 electrons, and dxy + dx²−y² − (dxz + dyz)/2 − dz² is +0.43, with z along the axis of Vzz; V2's d orbitals hold 3.24 electrons, and dxy + dx²−y² − (dxz + dyz)/2 − dz² is +0.42, with z along the axis of Vzz. These counts move charge from anions to cations, so they compare only between sites with like neighbours, and to about 0.03 electron. A positive imbalance makes Vzz more positive, but uneven p orbitals, which aren't counted, often outweigh it.", "Where the asymmetry is near 1, Vzz's sign and axis say little.", "The remaining notes are on the crystal's structure and ground state.", "The crystal's relaxation moved far from the starting structure.", "Learned potentials relaxed some other structures of this formula and put them higher, and DFT didn't calculate them, so one may still be lower.", "The magnetic order is undecided, since the lowest states are too close to rank with confidence.", "The electrons with a U may settle in several states, and this is the lowest that a search found in this cell."]}, "run_times": {"this_property": ["r²SCAN+U single point with electric field gradients (10 atoms, 300 k-points, spin-polarised): 43 s on 16 vCPUs (Intel Xeon).", "r²SCAN+U single point (10 atoms, 300 k-points, spin-polarised): 84 s on 16 vCPUs (Intel Xeon).", "Together these used 34 vCPU-minutes."]}}